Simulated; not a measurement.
{"formula": "Cr(Se2O5)(SeO4)", "space_group": "Cc", "property": "magnetic ground state among collinear orders", "method": {"name": "r²SCAN", "program": "dft", "known_error": "On insulators without a U in our tests, it told rightly whether a magnet has a net moment or is an antiferromagnet in 124 of 135, missed measured ordered moments by 0.4 μB on average, and gave an order to 9 of 22 that really have none. Its competing phases and elements may have used any of our builds. Put on one zero, their energies agreed within 0.13 meV per atom in nine of ten, but about one magnetic run in fifty ended in another state."}, "notes": ["The moments are spins alone, and a site's is that within a sphere whose radius is about 0.4 of its atom's shortest bond.", "A label such as O3 counts that element's sites, in the structure's order."], "caution": "Some of these results are doubtful; see the notes after them.", "structure": {"cell": {"a": 13.767, "b": 7.737, "c": 9.07, "beta": 127.82}, "sites": [["Cr", "4a", 0, 0.243, 0], ["Se", "4a", 0.0759, 0.4597, 0.7878], ["Se", "4a", 0.2496, 0.0062, 0.2571], ["Se", "4a", 0.3708, 0.478, 0.6357], ["O", "4a", 0.0579, 0.4562, 0.9554], ["O", "4a", 0.0651, 0.324, 0.2461], ["O", "4a", 0.1479, 0.1517, 0.0837], ["O", "4a", 0.1858, 0.0917, 0.832], ["O", "4a", 0.2383, 0.4378, 0.9164], ["O", "4a", 0.3111, 0.1057, 0.6855], ["O", "4a", 0.351, 0.154, 0.4206], ["O", "4a", 0.4232, 0.3286, 0.2463], ["O", "4a", 0.4509, 0.4665, 0.5519]], "relaxed_in": "r²SCAN", "starting_structure": "a calculated one from the Alexandria database"}, "values": {"magnetic_order": "ferromagnetic", "kind_of_order_is_decided_in_this_method": true, "net_moment_μB_per_formula_unit": 2.0, "magnetisation_T": 0.12, "site_moments_μB": {"Cr": 1.66, "O3": -0.07, "O7": -0.04}, "list_of_orders": [{"order": "parallel spins", "energy_meV_per_magnetic_atom": 0}, {"order": "spins opposed in none of the Cr–Cr pairs at 5.45 Å and half at 5.89 Å", "energy_meV_per_magnetic_atom": 1.2}, {"order": "spins opposed in half of the Cr–Cr pairs at 5.45 Å and none at 5.89 Å", "energy_meV_per_magnetic_atom": 1.9}, {"order": "spins opposed in all of the Cr–Cr pairs at 5.45 Å and none at 5.89 Å", "energy_meV_per_magnetic_atom": 2.1}]}, "ground_state": {"method": "r²SCAN", "program": "dft", "energy_above_hull_meV_per_atom": 73}, "notes_on_the_results": {"notes": ["By their coarse meshes of k-points, the list's energies can be several meV off.", "This is the lowest state found from 15 collinear starts. The list's distances and energies, per Cr, are from rougher runs with fewer k-points, on the structure relaxed from parallel spins. With the full k-points, and relaxed only where that promised a gain, the best other state lies 1.2 meV per Cr higher. The list leaves out further states, from +2.1 up.", "Without a U, the gap in r²SCAN of a compound with moments on an open d shell can be several times too narrow."]}}